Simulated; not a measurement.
{"formula": "Ho", "space_group": "P6_3/mmc", "property": "the elastic constants, and the bulk, shear and Young's moduli", "method": {"name": "small strains, starting from the crystal as relaxed in PBE", "program": "our DFT code", "run_in": "PBE", "as_run": ["Our DFT code strained the relaxed crystal, in PBE."], "in_general": "The cell is strained slightly along each independent direction, its atoms are relaxed, and the elastic constants are read from the stresses, in the ground state's own method and magnetic order. The moduli are Hill's means for a dense polycrystal at 0 K. They say how a perfect crystal gives at first, and nothing of when it yields or breaks. Our DFT code, VASP or ABINIT gives the forces and stresses, and our own scripts fit the constants to them. Outside our DFT code they also relax the atoms, and they correct VASP's stress for its cutoff.", "caveats": ["Our PAW files hold the 4f electrons of Ho in the core, as those of a trivalent ion, so its 4f moments and levels are left out unless a method treats that shell by name."]}, "notes": ["Our DFT code strained the relaxed crystal, in PBE."], "values": {"bulk_modulus_in_GPa": 43, "shear_modulus_in_GPa": 28, "Young's_modulus_in_GPa": 69}, "structure": {"cell": {"a": 3.602, "c": 5.591}, "sites": [["Ho", "2c", "1/3", "2/3", 0.25]], "relaxed_in": "PBE", "starting_structure": "a measured one from the Crystallography Open Database"}, "notes_on_the_results": {"notes": ["Elastic constants in GPa (atoms relaxed under strains of about 2%, x along a and y in the plane of a and b): C₁₁ = 79.6, C₁₂ = 23.7, C₁₃ = 23.0, C₃₃ = 86.5, C₄₄ = 27.3.", "A polycrystal, by Hill's mean: bulk modulus 42.8 GPa, shear modulus 28.2 GPa, Young's modulus 69.4 GPa, Poisson's ratio 0.23."]}, "run_times": {"this_calculation": ["Our DFT code, PBE relaxation in a fixed cell for the elastic constants, 2 runs (2 atoms, 7,935 k-points, 1 step): 4 s each on 4 vCPUs (AMD EPYC).", "Our DFT code, PBE relaxation in a fixed cell for the elastic constants, 2 runs (2 atoms, 7,935 k-points, 3 steps): 13 to 24 s each on 16 vCPUs (AMD EPYC).", "Together these used 10 vCPU-minutes."]}}